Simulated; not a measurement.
{"formula": "Ba4In2O7", "space_group": "Cmcm", "property": "band gap", "method": {"name": "HSE06, without phonons or spin–orbit coupling, but for the values that name the coupling", "program": "dft", "known_error": "In our tests on 31 oxides and halides of Zn, Cd, Ga, In, Ge, Sn or Sb, HSE06's gap was nearly always narrower than the measured one, by 0.55 eV on average."}, "notes": ["Coordinates of k are in the reciprocal axes of the conventional cell."], "caution": "The crystal's structure or ground state is in some doubt; see the notes after the results.", "structure": {"cell": {"a": 5.9, "b": 27.827, "c": 5.913}, "sites": [["Ba", "4c", 0, 0.0483, 0.25], ["Ba", "4c", 0, 0.1857, 0.25], ["Ba", "4c", 0, 0.3135, 0.25], ["Ba", "4c", 0, 0.4473, 0.25], ["In", "4c", 0, 0.611, 0.25], ["In", "4c", 0, 0.8754, 0.25], ["O", "4c", 0, 0.5369, 0.25], ["O", "4c", 0, 0.7941, 0.25], ["O", "4c", 0, 0.9545, 0.25], ["O", "16h", 0.2429, 0.3714, 0.5068]], "relaxed_in": "r²SCAN+rVV10", "starting_structure": "a calculated one from the Alexandria database"}, "values": {"band_gap_eV": 2.89, "gap_type": "indirect", "valence_top_at": "zone-boundary point k = (0.5, 0.5, 0.5)", "conduction_bottom_at": "Γ", "least_direct_gap_eV": 2.96, "least_direct_gap_at": "Γ", "band_gap_with_spin_orbit_eV": 2.9}, "ground_state": {"method": "r²SCAN+rVV10", "program": "dft", "energy_above_hull_meV_per_atom": 89, "band_gap_eV": 2.01, "magnetic_order": "none"}, "notes_on_the_results": {"notes": ["The gap with spin–orbit coupling is HSE06's, plus the 0.01 eV that the coupling adds to the gap in r²SCAN on this structure.", "The remaining notes are on the crystal's structure and ground state.", "Learned potentials relaxed some other structures of this formula and put them higher, and DFT didn't calculate them, so one may still be lower."]}, "run_times": {"this_property": ["HSE06 single point with band energies (26 atoms, 36 k-points, bands at 5 k-points): 40 s on 32 vCPUs (AMD EPYC).", "r²SCAN single point (26 atoms, 20 k-points): 11 s on 4 vCPUs (Intel Xeon 6975P-C).", "r²SCAN single point (26 atoms, 80 k-points): 13 s on 16 vCPUs (AMD EPYC).", "r²SCAN single point with band energies (26 atoms, 20 k-points, bands at 40 k-points): 10 s on 16 vCPUs (AMD EPYC).", "r²SCAN single point with band energies (26 atoms, 20 k-points, bands at 18 k-points): 19 s on 4 vCPUs (Intel Xeon 6975P-C).", "r²SCAN+SOC single point with band energies (26 atoms, 20 k-points, with a search for the band edges over many further k-points): 37 s on 16 vCPUs (AMD EPYC).", "Together these used 39 vCPU-minutes.", "Of these, the runs added for a study of the band edges with spin–orbit coupling (methods run: r²SCAN, r²SCAN+SOC) used 18 vCPU-minutes.", "A calculation may also rest on runs that weren't added for it."]}}